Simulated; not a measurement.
{"material": "amorphous Hf₅₀Al₂₅La₂₅ oxynitride with 11% N", "family": "amorphous high-κ oxides", "design": {"base": "Hf", "second": "La", "second_percent": 25, "third": "Al", "third_percent": 25, "fourth": null, "fourth_percent": 0, "nitrogen": 11}, "nominal_atomic_percent": {"Al": 9.4, "Hf": 18.81, "La": 9.4, "N": 6.86, "O": 55.53}, "method": "One cell of this glass, which learned potentials quenched from the melt and DFT then relaxed. One cell's values scatter about the glass's. Springs kept the hot anions from pairing. So fast a quench leaves more disorder than a real glass has, and the composition may really crystallise or unmix. VASP then calculated the cells in r²SCAN+rVV10 at one k-point, without spin. A learned potential proposes how the ions follow a strain or a field, and directions in which it slides are pinned. That can leave one cell's modulus a fifth too high. The moduli are Voigt's averages, an upper bound. Neighbours are counted within 1.32 times the cation's usual distance to its three nearest anions, and their means are over the cations. The mean bond length averages each kind of bond's median. The formation energy is from the elements' crystals and molecules, with no correction. The electrons' responses are plain r²SCAN's. The spectrum is of independent electrons on a finer mesh, with the empty bands raised by HSE06's shift. Tauc's line is fitted where α is 30,000 to 200,000 per cm, and no gap is given where it ends well below the cells' lowest transitions. The index is at 633 nm, from ε∞ in a finite field, with that spectrum's dispersion.", "check_against_measurements": {"summary": "Against measurements on dense films and bulk glasses of oxides and oxynitrides, this method's mean error, and its root-mean-square error in a change, were: density 1% low and 5% (45 cases); Young's modulus 18% low and 21% (29 cases); index 1% high and 3% (34 cases); dielectric constant κ 3% low and 37% (76 cases); Tauc gap 13% low and 23% (31 cases, and 1 with no value). Over amorphous materials of all sorts, they were 1% high and 2% for 50 bond lengths, and 1% high and 13% for 53 coordination numbers. No formation energy or thermal conductivity was compared.", "properties": {"density": {"bar": "met", "least_change_taken_as_resolved": "12%"}, "Young's modulus": {"bar": "missed, with an error in a change of 21% (23% among films), against a bar of 11% and 64% for predicting no change", "least_change_taken_as_resolved": "26%"}, "refractive index": {"bar": "missed, with an error in a change of 4.1% among films, against a bar of 3.5% and 19% for predicting no change", "least_change_taken_as_resolved": "7%"}, "dielectric constant κ": {"bar": "missed, with an error in a change of 37% (45% among films), against a bar of 15% and 90% for predicting no change", "least_change_taken_as_resolved": "57%"}, "Tauc gap": {"bar": "missed, with an error in a change of 23%, against a bar of 9% and 39% for predicting no change", "least_change_taken_as_resolved": "26%"}, "mean bond length": {"bar": "missed, with an error in a change of 2.7% among films, against a bar of 2% and 22% for predicting no change", "least_change_taken_as_resolved": "4%"}, "mean coordination number": {"bar": "missed, with an error in a change of 13% (15% among films), against a bar of 10% and 69% for predicting no change", "least_change_taken_as_resolved": "17%"}}}, "atoms_in_the_cell": {"Al": 10, "Hf": 19, "La": 9, "N": 7, "O": 56}, "density_g_per_cm3": 7.242, "youngs_modulus_gpa": 118.849, "mean_coordination": 5.737, "mean_bond_length_angstrom": 2.171, "formation_energy_ev_per_atom": -3.345, "bulk_modulus_gpa": 104.451, "shear_modulus_gpa": 45.35, "failures": [], "structure_from_the_learned_potential": {"cubic_cell_side_angstrom": 11.087, "positions_angstrom": {"Al": [[0.08, 10.001, 2.494], [4.158, 10.572, 9.842], [5.288, 0.907, 7.002], [7.551, 0.339, 5.928], [3.862, 2.0, 0.805], [10.003, 10.587, 8.087], [2.353, 10.837, 4.245], [0.952, 9.792, 10.531], [0.198, 1.451, 9.218], [7.576, 4.641, 4.262]], "Hf": [[3.748, 9.935, 2.008], [6.322, 7.701, 2.834], [10.137, 7.163, 8.991], [4.503, 7.519, 10.366], [4.807, 5.123, 2.33], [7.003, 6.227, 7.69], [7.254, 3.056, 0.907], [9.945, 3.918, 10.826], [9.203, 1.687, 2.614], [1.453, 7.481, 4.393], [2.672, 2.56, 7.004], [8.263, 2.848, 8.009], [7.368, 8.953, 9.167], [7.149, 6.25, 0.117], [2.221, 10.347, 7.524], [2.703, 6.321, 7.61], [5.094, 4.469, 5.934], [7.725, 10.18, 1.289], [5.435, 4.017, 9.483]], "La": [[10.639, 1.325, 5.594], [2.226, 4.258, 10.43], [10.717, 5.086, 6.171], [1.534, 7.192, 1.08], [5.768, 1.637, 3.724], [1.773, 3.65, 3.202], [9.684, 6.217, 2.371], [4.899, 8.379, 5.669], [8.906, 8.339, 5.771]], "N": [[5.39, 9.215, 9.711], [5.787, 6.087, 9.465], [8.17, 7.172, 9.695], [8.47, 4.912, 0.734], [9.246, 2.301, 0.7], [3.345, 4.273, 7.889], [2.813, 9.092, 3.78]], "O": [[10.966, 10.88, 9.696], [0.967, 5.911, 3.211], [4.122, 4.25, 4.08], [6.775, 5.758, 5.643], [10.733, 2.544, 3.518], [2.884, 8.5, 7.08], [0.194, 5.284, 0.467], [3.089, 5.341, 1.422], [7.915, 7.954, 1.483], [8.259, 0.938, 4.458], [7.002, 2.81, 9.886], [10.991, 7.568, 5.529], [4.071, 2.78, 10.291], [7.148, 0.951, 1.757], [5.85, 4.562, 0.417], [9.515, 10.634, 2.151], [2.656, 0.37, 5.87], [6.981, 1.303, 7.351], [4.068, 0.268, 0.37], [3.356, 8.511, 0.675], [3.476, 0.595, 3.115], [2.447, 10.017, 9.571], [9.471, 8.929, 8.34], [5.111, 2.793, 1.847], [9.04, 6.448, 7.261], [0.475, 2.907, 10.028], [9.794, 1.355, 8.218], [4.644, 6.907, 3.567], [4.714, 6.37, 6.876], [1.302, 3.105, 5.73], [5.428, 6.966, 1.023], [4.204, 0.272, 8.207], [0.016, 8.263, 2.81], [4.543, 2.332, 6.254], [7.044, 8.561, 4.425], [6.868, 5.68, 2.894], [6.485, 4.122, 7.671], [9.257, 3.191, 6.34], [2.317, 2.678, 1.246], [5.754, 9.637, 2.14], [9.277, 4.277, 8.971], [0.331, 10.353, 7.03], [2.837, 6.637, 9.697], [0.635, 6.12, 8.153], [1.613, 1.357, 8.174], [5.839, 10.91, 5.688], [0.231, 8.166, 10.354], [2.135, 6.096, 5.691], [7.835, 3.216, 2.922], [9.181, 5.406, 4.377], [8.873, 10.577, 6.612], [6.517, 3.407, 4.997], [6.864, 8.247, 7.276], [0.621, 10.972, 3.879], [8.032, 10.284, 10.494], [1.235, 10.059, 1.154]]}}, "structure_relaxed_by_dft": {"cubic_cell_side_angstrom": 11.063, "positions_angstrom": {"Al": [[0.071, 9.982, 2.504], [4.148, 10.561, 9.822], [5.258, 0.896, 6.965], [7.526, 0.321, 5.914], [3.844, 1.993, 0.806], [9.976, 10.549, 8.099], [2.356, 10.817, 4.251], [0.949, 9.75, 10.517], [0.18, 1.442, 9.219], [7.551, 4.644, 4.26]], "Hf": [[3.721, 9.929, 2.0], [6.324, 7.703, 2.809], [10.086, 7.103, 8.98], [4.484, 7.506, 10.339], [4.823, 5.108, 2.301], [6.96, 6.227, 7.661], [7.234, 3.019, 0.878], [9.919, 3.93, 10.776], [9.19, 1.697, 2.616], [1.462, 7.466, 4.402], [2.681, 2.523, 7.014], [8.228, 2.838, 7.996], [7.354, 8.995, 9.09], [7.143, 6.256, 0.104], [2.203, 10.312, 7.518], [2.694, 6.313, 7.588], [5.063, 4.459, 5.918], [7.716, 10.165, 1.259], [5.401, 4.005, 9.43]], "La": [[10.632, 1.328, 5.616], [2.215, 4.254, 10.405], [10.704, 5.065, 6.167], [1.528, 7.178, 1.098], [5.763, 1.647, 3.725], [1.784, 3.642, 3.197], [9.652, 6.18, 2.386], [4.903, 8.347, 5.635], [8.921, 8.315, 5.763]], "N": [[5.385, 9.203, 9.691], [5.757, 6.064, 9.439], [8.099, 7.2, 9.629], [8.457, 4.914, 0.718], [9.246, 2.302, 0.681], [3.404, 4.247, 7.884], [2.816, 9.073, 3.781]], "O": [[10.941, 10.846, 9.697], [0.949, 5.883, 3.227], [4.127, 4.221, 4.049], [6.738, 5.753, 5.613], [10.723, 2.554, 3.524], [2.858, 8.453, 7.061], [0.201, 5.264, 0.475], [3.087, 5.328, 1.42], [7.917, 7.956, 1.451], [8.265, 0.915, 4.452], [6.993, 2.8, 9.853], [11.015, 7.556, 5.584], [4.06, 2.77, 10.279], [7.153, 0.968, 1.749], [5.851, 4.557, 0.413], [9.497, 10.615, 2.138], [2.651, 0.367, 5.878], [6.946, 1.311, 7.315], [4.052, 0.269, 0.375], [3.361, 8.469, 0.697], [3.464, 0.615, 3.124], [2.448, 9.975, 9.562], [9.483, 8.879, 8.325], [5.099, 2.783, 1.829], [9.015, 6.44, 7.23], [0.459, 2.947, 9.931], [9.745, 1.348, 8.236], [4.66, 6.91, 3.576], [4.719, 6.36, 6.877], [1.307, 3.091, 5.751], [5.416, 6.95, 1.021], [4.172, 0.3, 8.191], [0.005, 8.249, 2.852], [4.53, 2.318, 6.204], [7.066, 8.559, 4.393], [6.863, 5.672, 2.867], [6.469, 4.117, 7.643], [9.244, 3.166, 6.329], [2.291, 2.652, 1.24], [5.734, 9.627, 2.127], [9.219, 4.329, 8.919], [0.316, 10.335, 7.021], [2.824, 6.616, 9.675], [0.646, 6.064, 8.148], [1.591, 1.328, 8.171], [5.813, 10.872, 5.661], [0.228, 8.124, 10.333], [2.146, 6.038, 5.671], [7.829, 3.229, 2.911], [9.151, 5.425, 4.396], [8.815, 10.544, 6.66], [6.514, 3.399, 5.0], [6.837, 8.246, 7.225], [0.619, 10.949, 3.886], [8.029, 10.308, 10.444], [1.246, 10.013, 1.171]]}}, "run_times": ["melt and quench on the learned potential PET-MAD-S 1.6, 6 runs (101 atoms): 5,602 to 10,683 s each on 4 vCPUs (AMD EPYC, Intel Xeon).", "r²SCAN+rVV10 relaxation in VASP, 6 runs (101 atoms): 325 to 2,528 s each on 16 vCPUs (AMD EPYC, Intel Xeon).", "r²SCAN response to a field in VASP, 4 runs (101 atoms): 2,029 to 5,163 s each on 16 vCPUs (AMD EPYC).", "r²SCAN+rVV10 force constants in VASP, 4 runs (101 atoms): 985 to 2,303 s each on 16 vCPUs (AMD EPYC).", "r²SCAN+rVV10 elastic constants in VASP, 6 runs (101 atoms): 1,038 to 3,242 s each on 16 vCPUs (AMD EPYC, Intel Xeon).", "HSE06 levels in VASP, 4 runs (101 atoms): 221 to 452 s each on 16 vCPUs (AMD EPYC, Intel Xeon).", "r²SCAN optical spectrum in VASP, 4 runs (101 atoms): 715 to 845 s each on 16 vCPUs (AMD EPYC, Intel Xeon)."]}